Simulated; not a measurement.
{"formula": "Sc3TiP4", "space_group": "Cmmm", "property": "plasma frequency and Fermi velocity", "method": {"name": "r²SCAN", "program": "The DFT code and BoltzTraP2 26.3.1", "known_error": "In our tests on 28 metals, its plasma frequencies missed the measured ones by 13% in the median and were mostly too high, most of all in the magnets Fe and FeSn, at 1.7 and 2.6 times the measured."}, "notes": ["BoltzTraP2 interpolated the bands from 250 irreducible k-points. The sums over the Fermi surface are at 300 K, without spin–orbit coupling. The plasma frequency is Drude's, unscreened. All electrons are taken to have one mean free path λ, which isn't calculated. Correlations that make electrons heavier are left out."], "values": {"plasma_frequency_eV": 3.98, "rms_fermi_velocity_1e5_m_per_s": 6.41, "resistivity_times_mean_free_path_1e-16_ohm_m2": 20.2, "lowest_plasma_frequency_eV": 3.8, "highest_plasma_frequency_eV": 4.08, "resistivity_times_mean_free_path_along_best_axis_1e-16_ohm_m2": 19.5, "resistivity_times_mean_free_path_along_worst_axis_1e-16_ohm_m2": 21.0}, "structure": {"cell": {"a": 7.405, "b": 10.439, "c": 3.688}, "sites": [["Sc", "2a", 0, 0, 0], ["Sc", "4f", 0.25, 0.25, 0.5], ["Ti", "2b", 0.5, 0, 0], ["P", "4h", 0.2603, 0, 0.5], ["P", "4i", 0, 0.2553, 0]], "relaxed_in": "r²SCAN", "starting_structure": "a calculated one from the Alexandria database"}, "ground_state": {"method": "r²SCAN", "program": "dft", "energy_above_hull_meV_per_atom": 32, "magnetic_order": "none"}, "notes_on_the_results": {"notes": ["The plasma frequency is 4.08 eV along b, 4.06 along c and 3.80 along a, with a root mean square of 3.98. On their own k-mesh, these sums have 0.26 states per eV and atom at the Fermi level.", "The resistivity times λ is 19.5 × 10⁻¹⁶ Ω m² along c, 20.3 along b and 21.0 along a, with a harmonic mean of 20.2."]}, "run_times": {"this_property": ["r²SCAN single point with band energies (8 atoms, 324 k-points, bands at 100 k-points): 14 s on 4 vCPUs (AMD EPYC).", "r²SCAN single point with band energies, 2 runs (8 atoms, 324 k-points): 9 s (bands at 250 k-points) and 9 s (bands at 320 k-points) on 16 vCPUs (AMD EPYC).", "BoltzTraP2, band interpolation and Boltzmann transport, 2 runs (8 atoms, 6 bands): 7 s (100 irreducible k-points) and 7 s (250 irreducible k-points) on 4 vCPUs (AMD EPYC).", "Together these used 6.7 vCPU-minutes."]}}